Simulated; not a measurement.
{"formula": "C16H8F6O2", "space_group": "P2_1/c", "property": "refractive index and optical absorption", "method": {"name": "r²SCAN+rVV10 by independent particles, moved to HSE06's gap, without excitons, local fields, phonons or spin–orbit coupling", "program": "dft", "known_error": "In our tests on three crystals of molecules or rare-gas atoms the refractive index was 6 to 9% too high, partly because their relaxed cells are denser than the measured ones."}, "notes": ["Local fields, which are strong in a molecule or a molecular ion, would lower the index most along its bonds, and can halve the birefringence, though they hardly changed a carbonate's.", "The onsets rest on HSE06's gap, which is too narrow in such crystals, and leave out excitons, which lower a real edge and so take back much of that error, or reverse it. In our two tests, that gap lay 0.3 and 0.4 eV above the measured edge of absorption.", "Coordinates of k are in the reciprocal axes of the conventional cell.", "The remaining notes are on the crystal's structure and ground state.", "In a crystal of molecules, the gap in r²SCAN+rVV10 was typically 35 to 45% narrower than by G₀W₀ in our tests."], "structure": {"cell": {"a": 13.538, "b": 4.847, "c": 10.651, "beta": 112.31}, "sites": [["C", "4e", 0.0368, 0.0803, 0.0238], ["C", "4e", 0.114, 0.0408, 0.6801], ["C", "4e", 0.1199, 0.2284, 0.5823], ["C", "4e", 0.1949, 0.6505, 0.2395], ["C", "4e", 0.2082, 0.215, 0.5444], ["C", "4e", 0.2813, 0.662, 0.2004], ["C", "4e", 0.2872, 0.0199, 0.6019], ["C", "4e", 0.3814, 0.0071, 0.561], ["H", "4e", 0.0175, 0.6145, 0.2568], ["H", "4e", 0.1887, 0.7068, 0.8148], ["H", "4e", 0.2136, 0.1423, 0.9692], ["H", "4e", 0.3438, 0.6877, 0.746], ["O", "4e", 0.0268, 0.0564, 0.7129], ["F", "4e", 0.3621, 0.1343, 0.4413], ["F", "4e", 0.4091, 0.7449, 0.5478], ["F", "4e", 0.4684, 0.1293, 0.6529]], "relaxed_in": "r²SCAN+rVV10", "starting_structure": "a measured one from the Crystallography Open Database"}, "values": {"refractive_index_at_long_wavelengths": 1.83, "electronic_permittivity": 3.35, "refractive_index_at_589_nm": 1.93, "refractive_index_at_589_nm_by_polarisation": {"at 9° from c": 1.74, "along b": 1.97, "nearly perpendicular to the bc plane": 2.08}, "birefringence_at_long_wavelengths": 0.264, "birefringence_at_589_nm": 0.333, "abbe_number": 9.0, "onset_of_direct_absorption_at_1_per_μm_eV": 3.59, "onset_above_band_gap_eV": 0.49, "onset_of_direct_absorption_at_10_per_μm_eV": 3.59, "direct_absorption_at_589_nm_per_μm": 0, "efficiency_of_an_ideal_solar_cell_0.5_μm_thick_by_direct_absorption_percent": 0.8}, "ground_state": {"method": "r²SCAN+rVV10", "program": "dft", "energy_above_hull_meV_per_atom": 293, "magnetic_order": "none"}, "notes_on_the_results": {"notes": ["Every transition is moved up by 0.66 eV, which makes the least direct gap 3.59 eV, as in HSE06. The band gap in HSE06 is 3.10 eV, and without phonons nothing is absorbed between the two.", "The transition across r²SCAN+rVV10's least direct gap, at the zone-boundary point k = (0.5, 0.5, −0.5), is allowed: its Kane energy 2|p|²/m is 2.45 eV, as a mean over polarisations. Several states lie at each end, and the Kane energy is summed over those at one end.", "Up to 11 eV, the mean ε₂, smoothed by 0.1 eV, has 6 peaks, of which the lowest in energy and the most prominent are 10 at 3.7 eV, 2.6 at 4.9 eV, 3.4 at 6.0 eV and 3.7 at 7.8 eV.", "Sunlight (AM1.5G) offers 1.4 mA/cm² above the band gap of 3.10 eV, of which a film 500 nm thick on a mirror, with no reflection at its front, absorbs 0.3 by direct transitions. With only the radiative loss of a perfect absorber with that gap, a film's efficiency would be 0.8%. With so indirect a gap a real film also absorbs with a phonon's help, as silicon does, and could be far more efficient.", "The remaining notes are on the crystal's structure and ground state.", "Its volume ends 5% smaller than in the measured structure from which it began. The calculation leaves out thermal and zero-point expansion."]}, "run_times": {"this_property": ["HSE06 single point with band energies (64 atoms, 18 k-points, bands at 7 k-points): 57 s on 32 vCPUs (Intel Xeon).", "r²SCAN+rVV10 single point with independent-particle optics (64 atoms, 30 k-points, 282 bands, k·p interpolation between the k-points): 82 s on 16 vCPUs (Intel Xeon).", "r²SCAN+rVV10 single point with independent-particle optics (64 atoms, 30 k-points, 1 k-point for the optics, 90 empty bands): 29 s on 16 vCPUs (AMD EPYC).", "Together these used 60 vCPU-minutes."]}}